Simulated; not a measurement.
{"formula": "Ca2GeAs2", "space_group": "Cmc2_1", "property": "spin–orbit splittings at the band edges", "method": {"name": "r²SCAN with spin–orbit coupling", "program": "dft", "known_error": "In our tests on 11 semiconductors with no atom heavier than tellurium, r²SCAN's split-off energies were typically 5% under the measured ones (in Carrier and Wei, arXiv:cond-mat/0403409), while its gaps are usually too narrow, and its spin splittings have had only one test against measurement (Sakano et al., arXiv:1205.3005)."}, "notes": ["The bands, and so the gap, were made self-consistent with spin–orbit coupling, with no atom moved.", "Coordinates of k are in the reciprocal axes of the conventional cell."], "caution": "The crystal's structure or ground state is in some doubt; see the notes after the results.", "values": {"r²SCAN_gap_without_the_coupling_eV": 0.34, "r²SCAN_gap_with_the_coupling_eV": 0.33, "valence_top_at": "near k = (0.08, 1, 0)", "conduction_bottom_at": "near k = (0, 0, 0.42)", "valence_spin_splitting_meV": 15, "conduction_spin_splitting_meV": 0}, "structure": {"cell": {"a": 3.952, "b": 19.444, "c": 6.336}, "sites": [["Ca", "4a", 0, 0.0378, 0], ["Ca", "4a", 0, 0.1937, 0.312], ["Ge", "4a", 0, 0.389, 0.2063], ["As", "4a", 0, 0.189, 0.7974], ["As", "4a", 0, 0.4214, 0.8298]], "relaxed_in": "r²SCAN", "starting_structure": "a calculated one from the Open Quantum Materials Database"}, "ground_state": {"method": "r²SCAN", "program": "dft", "energy_above_hull_meV_per_atom": 91, "magnetic_order": "none"}, "notes_on_the_results": {"notes": ["Without the coupling, neither edge is a threefold level that lies clear of the other bands, so no split-off energy is given.", "Spins at the valence edge: the band's two branches lie 15 meV apart. The edge lies 0.132 Å⁻¹ from the zone-boundary point k = (0, 1, 0), where time reversal makes them meet, and 165 meV higher than the band there. That is more than the splitting, so the edge has been moved by something else, and no linear coefficient describes it. Close to that point the band's branches part by 2αk, with α of 0.11 eV Å along [1 0 0] and next to nothing across it, which doesn't count as the edge's.", "Spins at the conduction edge: the band's two branches lie within 1 meV of each other. The edge lies 0.083 Å⁻¹ from the zone-boundary point k = (0, 0, 0.5), where time reversal makes them meet, and 54 meV lower than the band there. That is more than the splitting, so the edge has been moved by something else, and no linear coefficient describes it.", "The remaining notes are on the crystal's structure and ground state.", "Another structure of this formula, one built by analogy with a form of Ba₂GeAs₂, in space group P2_1/c, lies 35 meV per atom below the crystal.", "In r²SCAN, a gap as narrow as this crystal's is often half the real one, or less."]}, "run_times": {"this_property": ["r²SCAN+SOC single point with band energies (10 atoms, 60 k-points, with a search for the band edges over many further k-points): 48 s on 16 vCPUs (Intel Xeon)."]}}